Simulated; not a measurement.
{"formula": "Ba2Mg12Au7", "space_group": "P-6", "property": "Mössbauer parameters", "of": {"nucleus": "197Au"}, "method": {"name": "r²SCAN", "program": "dft", "known_error": "Those of linear gold(I) were 11 to 38% too small, and those of square-planar gold(III) up to 1.9 mm/s off, most of all where the measured one is near zero."}, "notes": ["Spin–orbit coupling is left out, which can move the gradients at and beside Au. In our tests it moved some heavy elements' by next to nothing, and Bi's in Bi₂Se₃ by over half.", "Where the asymmetry is near 1, the signs and Vzz's axis say little.", "The line was fitted to shifts from −1.47 to +2.45 mm/s, so one outside that range may be further off."], "caution": "Some of these results are doubtful; see the notes after them.", "structure": {"cell": {"a": 11.18, "c": 4.323}, "sites": [["Ba", "1a", 0, 0, 0], ["Ba", "1d", "1/3", "2/3", 0.5], ["Mg", "3j", 0.1015, 0.386, 0], ["Mg", "3j", 0.3923, 0.209, 0], ["Mg", "3k", 0.0458, 0.758, 0.5], ["Mg", "3k", 0.5472, 0.1194, 0.5], ["Au", "1e", "2/3", "1/3", 0], ["Au", "3j", 0.0653, 0.6136, 0], ["Au", "3k", 0.2605, 0.0391, 0.5]], "relaxed_in": "r²SCAN", "starting_structure": "a calculated one from the Alexandria database"}, "values": {"sites": {"Au1": {"isomer_shift_mm_per_s": null, "quadrupole_splitting_mm_per_s": null}, "Au2": {"isomer_shift_mm_per_s": null, "quadrupole_splitting_mm_per_s": -0.68, "Vzz_1e21_V_per_m2": -6.43, "asymmetry": 0.09, "Vzz_axis": "at right angles to c (towards a neighbouring Mg)"}, "Au3": {"isomer_shift_mm_per_s": null, "quadrupole_splitting_mm_per_s": 1.23, "Vzz_1e21_V_per_m2": 10.0, "asymmetry": 1.0}}}, "ground_state": {"method": "r²SCAN", "program": "dft", "energy_above_hull_meV_per_atom": 0, "magnetic_order": "none"}, "notes_on_the_results": {"notes": ["The parameters are for atoms at rest. Velocities are for the γ ray of 77.3 keV. The splitting has the sign of eQVzz, for the ground level's tabulated quadrupole moment Q of +547 mb (Stone, IAEA, INDC(NDS)-0833, 2021). A site's number counts its element's sites in the structure's order.", "At Au1 the isomer shift comes out as +6.27 mm/s.", "At Au1 the calculation gives a quadrupole splitting of −0.03 mm/s, from Vzz = −0.27 along c and η = 0 (a coarser mesh of k-points changes it by 0.06 mm/s), with Vzz in 10²¹ V/m². The mesh changes the quadrupole splitting by more than its size, so it isn't given as a value.", "At Au2 the isomer shift comes out as +6.23 mm/s.", "At Au3 the isomer shift comes out as +6.29 mm/s.", "At Au3 the asymmetry is so near 1 that the quadrupole splitting and Vzz have no sign.", "By Löwdin's projections in the DFT code, Au1's d orbitals hold 9.85 electrons, and dxy + dx²−y² − (dxz + dyz)/2 − dz² is −0.01, with z along the axis of Vzz; Au2's d orbitals hold 9.81 electrons, and dxy + dx²−y² − (dxz + dyz)/2 − dz² is 0.00, with z along the axis of Vzz; Au3's d orbitals hold 9.81 electrons, and dxy + dx²−y² − (dxz + dyz)/2 − dz² is 0.00, with z along the axis of Vzz. These counts move charge from anions to cations, so they compare only between sites with like neighbours, and to about 0.03 electron. A positive imbalance makes Vzz more positive, but uneven p orbitals, which aren't counted, often outweigh it.", "The isomer shift is against a source in Pt, from the density at the nucleus by a straight line that is fitted to the measured shifts of 12 sites. It misses those by nearly a fifth of their range, so the shift isn't given as a value."]}, "run_times": {"this_property": ["r²SCAN single point with electric field gradients (21 atoms, 540 k-points): 5.0 min on 4 vCPUs (Intel Xeon).", "r²SCAN single point with electric field gradients on a coarser k-mesh as a check (21 atoms, 300 k-points): 3.2 min on 4 vCPUs (Intel Xeon).", "r²SCAN single point (21 atoms, 275 k-points): 40 s on 16 vCPUs (AMD EPYC).", "Together these used 44 vCPU-minutes."]}}